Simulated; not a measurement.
{"formula": "LiY(CN2)2", "space_group": "Pbcn", "property": "orbital make-up of the electronic states", "method": {"name": "r²SCAN, with Löwdin's projections of the states", "program": "our DFT code", "known_error": "In our tests on 61 crystals, our DFT code and VASP agreed within 0.05 eV on a centre and 1 point on a share nine times in ten, but another choice of orbitals often changes a share by 10 to 60% of itself, and typically moves a centre by 0.1 eV, or by 0.3 for an early metal's d and 0.7 for a metal's p."}, "notes": ["Our DFT code projects the states on free atoms' orbitals, made orthogonal by Löwdin's method, and our own script averages over energy, so counts and shares are approximate.", "A shell's centre is the mean energy of the middle 80% of its filled states, over all its element's atoms, and its marks are the means around their 10% and 90% points. Its count includes its share of the bonds, so a formally empty shell has one too.", "What a shell has below the lowest energy that is counted, as in the 2s bands of N, O and F, is left out, so its count can be short.", "Energies are from the valence-band top, and states are counted down to −12 eV. A shell may have gaps between its marks, so its centre is a mean and needn't be a level. Weight in a distant band can pull a mark far out, and the centre too.", "The shares of the highest filled and the lowest empty state are means over any states that are degenerate with them. Those within 0.3 eV can differ, since a flatter band nearby can outweigh that state.", "The rest of the states lies in shells that aren't named, such as most elements' outer s, or in no orbital, as between the atoms. Most metals' empty p shells aren't projected on, so their neighbours' counts and shares take in part of that weight.", "The d shell of Y is wide enough to take in part of the neighbours' states, so its weight in the filled states can be too high.", "The remaining notes are on the crystal's structure and ground state.", "The gap in r²SCAN is typically 20 to 30% too narrow, by our tests."], "structure": {"cell": {"a": 9.826, "b": 7.037, "c": 6.069}, "sites": [["Li", "4c", 0, 0.0999, 0.25], ["Y", "4c", 0, 0.6398, 0.25], ["C", "8d", 0.2465, 0.1105, 0.5788], ["N", "8d", 0.1281, 0.3967, 0.0726], ["N", "8d", 0.1229, 0.1169, 0.5846]], "relaxed_in": "r²SCAN", "starting_structure": "a calculated one from the Materials Project"}, "values": {"filled_shells": {"Y 4d": {"electrons_per_atom": 1.3, "centre_eV": -3.89, "lower_mark_eV": -6.2, "upper_mark_eV": -0.8}, "C 2p": {"electrons_per_atom": 1.9, "centre_eV": -4.67, "lower_mark_eV": -5.4, "upper_mark_eV": -4.0}, "N 2p": {"electrons_per_atom": 4.0, "centre_eV": -3.14, "lower_mark_eV": -5.9, "upper_mark_eV": -0.5}}, "shares_within_0.3_eV_of_the_valence_band_top_percent": {"N 2p": 95, "Y 4d": 2, "the rest": 2}, "shares_within_0.3_eV_of_the_conduction_band_bottom_percent": {"Y 4d": 63, "C 2p": 22, "N 2p": 10, "the rest": 5}, "shares_of_the_highest_filled_state_percent": {"N 2p": 97, "Y 4d": 1, "the rest": 2}, "shares_of_the_lowest_empty_state_percent": {"Y 4d": 63, "C 2p": 19, "N 2p": 13, "the rest": 5}}, "ground_state": {"method": "r²SCAN", "program": "our DFT code", "energy_above_hull_meV_per_atom": 15, "magnetic_order": "none"}, "notes_on_the_results": {"notes": ["The remaining notes are on the crystal's structure and ground state.", "An estimate puts this formula's other structure higher. It rests on a stored DFT result in our DFT code's r²SCAN+rVV10, shifted by a fit to the scale of our DFT code's r²SCAN. Only the shift depends on a structure that a learned potential relaxed."]}, "run_times": {"this_property": ["Our DFT code, r²SCAN single point with density of states (32 atoms, 48 k-points, 432-point k-mesh for the density of states): 25 s on 16 vCPUs (AMD EPYC)."]}}